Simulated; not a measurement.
{"formula": "Fe3Se8", "space_group": "R-3", "property": "magnetic moments under pressure", "method": {"name": "r²SCAN, from cells of slightly less and more volume with the shape and atoms relaxed, at 0 K", "program": "dft", "known_error": "In our tests of r²SCAN on three strongly magnetic metals, the net moment's fall with pressure was within 12% of the measured one in two of them, but three times too small in YFe₂, and in 29 crystals whose d ln m/d ln V was 1 or more, another meta-GGA found no magnetic order in half, and typically differed by a factor of two in the rest."}, "notes": ["The remaining notes are on the crystal's structure and ground state.", "Without a U, r²SCAN can turn an insulating sulfide or selenide with moments into a metal, as r²SCAN did GaV₄S₈ in our tests, though most such metals had no gap in HSE06 either.", "r²SCAN can give a metal moments that are too large, or that the real one lacks, and can choose the wrong order."], "caution": "Some of these results are doubtful; see the notes after them.", "structure": {"cell": {"a": 8.701, "c": 10.538}, "sites": [["Fe", "9d", 0.5, 0, 0.5], ["Se", "6c", 0, 0, 0.1152], ["Se", "18f", 0.0179, 0.265, 0.3684]], "relaxed_in": "r²SCAN", "starting_structure": "a calculated one from the Alexandria database"}, "values": {"log_moment_slope_with_log_volume": null, "hydrostatic_bulk_modulus_GPa": null}, "ground_state": {"method": "r²SCAN", "program": "dft", "energy_above_hull_meV_per_atom": 66, "magnetic_order": "ferrimagnetic", "kind_of_order_is_decided_in_this_method": false}, "notes_on_the_results": {"notes": ["Under pressure the cell's shape doesn't follow smoothly, so the numbers that follow may be far off, and don't count as results. With 2% less and more volume (steps of 0.02 in ln V), and the shape and atoms relaxed, in the same magnetic order, the pressure changes by +1.05 and −0.98 GPa, which is a bulk modulus of 50.8 GPa. Each 1% of volume changes a by 0.33% and c by 0.34%. The integral of the spin density's size, which is 0.98 μB per atom, changes by −1.22% when squeezed and by +1.12% when stretched, so d ln m/d ln V is 0.58. The net moment changes by +0.005 and −0.008 μB per formula unit.", "The remaining notes are on the crystal's structure and ground state.", "The magnetic order is undecided, since the lowest states are too close to rank with confidence.", "In its magnetic order, a distortion strains the crystal by up to 0.3% and shifts atoms by up to 0.04 Å, which is averaged out in the structure that is given."]}, "run_times": {"this_property": ["r²SCAN relaxation in a fixed cell, 11 runs (11 atoms, 384 k-points, spin-polarised): from 1.7 min (3 steps) to 4.4 min (6 steps) on 16 vCPUs (AMD EPYC), summing to 29 min."]}}